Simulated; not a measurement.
{"formula": "Ba3Ag4Ga2", "space_group": "C2/m", "property": "magnetic ground state among collinear orders", "method": {"name": "r²SCAN", "program": "dft", "known_error": "On metals with no moment on V to Ni or in an f shell in our tests, it told rightly whether a magnet has a net moment or is an antiferromagnet in 4 of 7, gave moments to 7 of 18 that have no magnetic order, and made weak magnets' moments several times too large. Its competing phases and elements may have used any of our builds. Put on one zero, their energies agreed within 0.13 meV per atom in nine of ten, but about one magnetic run in fifty ended in another state."}, "notes": ["The moments are spins alone, and a site's is that within a sphere whose radius is about 0.4 of its atom's shortest bond.", "A label such as Ba1 counts that element's sites, in the structure's order.", "The polarisation is averaged over about 0.1 eV."], "caution": "Some of these results are doubtful; see the notes after them.", "values": {"magnetic_order": "ferromagnetic", "kind_of_order_is_decided_in_this_method": false, "net_moment_μB_per_formula_unit": 1.09, "magnetisation_T": 0.047, "site_moments_μB": {"Ba1": 0.04, "Ba2": 0.05, "Ga": 0.11}, "spin_polarisation_at_fermi_level_percent": 1, "list_of_orders": [{"order": "parallel spins", "energy_meV_per_magnetic_atom": 0}, {"order": "no moments", "energy_meV_per_magnetic_atom": 18.4}]}, "structure": {"cell": {"a": 12.277, "b": 4.734, "c": 9.369, "beta": 100.77}, "sites": [["Ba", "2a", 0, 0, 0], ["Ba", "4i", 0.3298, 0, 0.333], ["Ag", "4i", 0.0571, 0, 0.3825], ["Ag", "4i", 0.2834, 0, 0.9358], ["Ga", "4i", 0.3955, 0, 0.7176]], "relaxed_in": "r²SCAN", "starting_structure": "a calculated one from the Alexandria database"}, "ground_state": {"method": "r²SCAN", "program": "dft", "energy_above_hull_meV_per_atom": 72}, "notes_on_the_results": {"notes": ["By their coarse meshes of k-points, the list's energies can be several meV off.", "The magnetic order is undecided, since a rougher run with opposed spins, which are slight within the atomic spheres, ended near or below parallel spins and wasn't followed up. The values are for the lowest of the other states. DFT often gives a metal weak moments that the real one lacks, so this one's may not be real.", "No state is clearly lower than this one, of those found from seven collinear starts. The list's distances and energies, per Ga, are from rougher runs with fewer k-points, on the structure relaxed from parallel spins. With the two compared states relaxed and with the full k-points, the best other state lies 13.5 meV per Ga higher. Most of the moment lies outside the spheres of the atoms that count as magnetic, so these energies aren't couplings between those atoms' spins. One rougher run, whose opposed spins are slight within the atomic spheres, ended 1.4 meV per Ga above parallel spins, and isn't counted among the other states. So parallel spins may lead by less or not at all."]}}